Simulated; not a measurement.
{"formula": "LaSn2Bi", "space_group": "P4/mmm", "property": "Mössbauer parameters", "of": {"nucleus": "119Sn"}, "method": {"name": "r²SCAN+rVV10", "program": "dft", "known_error": "In our tests its isomer shifts missed 27 measured ones by 0.12 mm/s on average, and its splittings were typically a quarter off, and too large for tin(II)."}, "notes": ["The parameters are for atoms at rest. Velocities are for the γ ray of 23.87 keV. The splitting has the sign of eQVzz, for the excited level's tabulated quadrupole moment Q of −132 mb (Stone, IAEA, INDC(NDS)-0833, 2021).", "The isomer shift is against CaSnO₃ or SnO₂, from the density at the nucleus by a straight line that is fitted to the measured shifts of 27 sites. How well it ranks similar crystals hasn't been tested.", "Spin–orbit coupling is left out, which can move the gradients at and beside Sn and Bi. In our tests it moved some heavy elements' by next to nothing, and Bi's in Bi₂Se₃ by over half."], "values": {"sites": {"Sn": {"isomer_shift_mm_per_s": 2.55, "quadrupole_splitting_mm_per_s": -1.4, "Vzz_1e21_V_per_m2": 16.8, "asymmetry": 0.0, "Vzz_axis": "at right angles to c"}}}, "structure": {"cell": {"a": 4.77, "c": 5.016}, "sites": [["La", "1a", 0, 0, 0], ["Sn", "2e", 0, 0.5, 0.5], ["Bi", "1c", 0.5, 0.5, 0]], "relaxed_in": "r²SCAN+rVV10", "starting_structure": "a calculated one from the Alexandria database"}, "ground_state": {"method": "r²SCAN+rVV10", "program": "dft", "energy_above_hull_meV_per_atom": 58, "magnetic_order": "none"}, "notes_on_the_results": {"notes": ["By Löwdin's projections, Sn's valence shell holds 1.58 s and 2.51 p electrons, of which the p orbital along the axis of Vzz holds 0.72 electrons, and the two across it 0.89 each on average. These counts move charge from anions to cations, so they compare only between sites with like neighbours, and to about 0.03 electron. In our tests an imbalance of under 0.2 electron followed the gradient poorly. In a few test crystals an s electron was worth about +3.6 mm/s of shift, and a p electron −0.4."]}, "run_times": {"this_property": ["r²SCAN+rVV10 single point with electric field gradients, 2 runs (4 atoms): 8 s (3,528 k-points) and 26 s (8,670 k-points) on 16 vCPUs.", "r²SCAN+rVV10 single point (4 atoms, 1,764 k-points): 40 s on 4 vCPUs (Intel Xeon).", "Together these used 12 vCPU-minutes."]}}